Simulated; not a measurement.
{"material": "amorphous Be₀.₆Zr₀.₄O₁.₄ on 4H-SiC", "family": "amorphous insulators on GaN and silicon carbide", "design": {"channel": "4H-SiC", "host": "Be", "guest": "Zr", "share": 0.4, "nitrogen": 0}, "what": "one periodic stack of amorphous Be₀.₆Zr₀.₄O₁.₄ and 4H-SiC(0001), with two interfaces", "formula": "Be27Zr18C120H24O75Si120", "method": "Quenched from the melt with the learned potential PET-MAD, and partly relaxed in r²SCAN with the channel's inner planes held. The barriers use this stack's line-up, HSE06 edges for the channel, and dielectric-dependent PBE0 edges for the vibrating glass. The channel is two mirrored halves, whose backs are capped with hydrogen and face each other across a gap.", "check_against_measurements": {"summary": "Barriers for holes were compared with 18 photoemission values from three groups, mostly of simple oxides on GaN. A change of insulator within one group's values was 0.63 eV off, against 1.03 eV for predicting no change, but among the metal oxides alone it was hardly better than predicting no change. Barriers for electrons failed the same check (1.6 eV off, no better than no change), and oxynitrides, the interface's own dipole and the other properties are unchecked.", "properties": {"barrier for holes": {"bar": "missed, with an error in a change of 0.63 eV, where 0.5 was allowed and predicting no change gives 1.03", "least_change_taken_as_resolved": "0.65 eV"}}, "failed": {"barrier for electrons": "an error in a change of 1.63 eV, against a bar of 0.50 and 1.60 for predicting no change"}}, "known_limit": "Against 12 measured cases on GaN and SiC, ten of this method's conduction edges were within about 0.8 eV, as often high as low. MgO's was about 3 eV too low, and that of an oxide of Al and Ti 1.5 eV too high. So a change in the barrier for electrons between insulators was no better than predicting none.", "caveats": ["By our own rule, a cell is partly crystallised if its cations' strongest Bragg peak is over half a perfect crystal's. Glassy ones have 0.15 to 0.4 of it, and some lie between.", "The hybrid's gaps of these glasses can miss those of real films by about 2 eV either way. Silica's is 9.9 eV against a measured 8.9 (Afanas'ev and Stesmans, 2000), and MgO's barriers on GaN are 2.3 eV for holes and 0.1 for electrons, against a measured 1.2 and 2.8 (Supardan and colleagues, 2019)."], "quench_ps": 14.1, "partly_crystallised": false, "strongest_bragg_peak_of_the_cations": 0.229, "barriers_ev": {"electrons": 1.031, "holes": 2.282}, "r2scan_gap_at_one_k_point_ev": 2.885, "largest_force_left_ev_angstrom": 0.09, "structure_from_learned_potential": {"lattice_angstrom": [[9.228, 5.328, 0.0], [-9.228, 5.328, 0.0], [0.0, 0.0, 43.302]], "sites_fractional": [["Si", 0.9924, 0.5008, 0.6358], ["Si", 0.1701, 0.8366, 0.635], ["Si", 0.99, 0.9931, 0.6348], ["Si", 0.1607, 0.3311, 0.6334], ["Si", 0.3321, 0.66, 0.6332], ["Si", 0.3307, 0.1736, 0.6331], ["Si", 0.5033, 0.5052, 0.6294], ["Si", 0.6648, 0.8317, 0.6317], ["Si", 0.4947, 0.0043, 0.6327], ["Si", 0.6629, 0.3332, 0.631], ["Si", 0.8293, 0.6633, 0.6322], ["Si", 0.8235, 0.1638, 0.6337], ["C", 0.1645, 0.6645, 0.6208], ["C", 0.3302, 0.0047, 0.6185], ["C", 0.1585, 0.1628, 0.6198], ["C", 0.3295, 0.4953, 0.6173], ["C", 0.496, 0.8338, 0.6197], ["C", 0.4979, 0.3346, 0.6173], ["C", 0.6681, 0.6693, 0.616], ["C", 0.8296, 0.0005, 0.6186], ["C", 0.6617, 0.1662, 0.6174], ["C", 0.8304, 0.499, 0.6179], ["C", 0.9992, 0.8314, 0.6197], ["C", 0.9942, 0.3335, 0.6205], ["Si", 0.1658, 0.6659, 0.5759], ["Si", 0.3326, 0.001, 0.575], ["Si", 0.1648, 0.1654, 0.5753], ["Si", 0.3321, 0.499, 0.5742], ["Si", 0.4991, 0.8335, 0.5752], ["Si", 0.4995, 0.3331, 0.5741], ["Si", 0.6674, 0.6674, 0.5736], ["Si", 0.833, 0.0003, 0.575], ["Si", 0.6658, 0.1663, 0.5744], ["Si", 0.8334, 0.5, 0.5746], ["Si", 0.0002, 0.8333, 0.5755], ["Si", 0.9988, 0.3337, 0.5757], ["C", 0.1667, 0.5, 0.5603], ["C", 0.3333, 0.8333, 0.5603], ["C", 0.1667, 1.0, 0.5603], ["C", 0.3333, 0.3333, 0.5603], ["C", 0.5, 0.6667, 0.5603], ["C", 0.5, 0.1667, 0.5603], ["C", 0.6667, 0.5, 0.5603], ["C", 0.8333, 0.8333, 0.5603], ["C", 0.6667, 1.0, 0.5603], ["C", 0.8333, 0.3333, 0.5603], ["C", 0.0, 0.6667, 0.5603], ["C", 0.0, 0.1667, 0.5603], ["Si", 0.1667, 0.5, 0.5166], ["Si", 0.3333, 0.8333, 0.5166], ["Si", 0.1667, 1.0, 0.5166], ["Si", 0.3333, 0.3333, 0.5166], ["Si", 0.5, 0.6667, 0.5166], ["Si", 0.5, 0.1667, 0.5166], ["Si", 0.6667, 0.5, 0.5166], ["Si", 0.8333, 0.8333, 0.5166], ["Si", 0.6667, 1.0, 0.5166], ["Si", 0.8333, 0.3333, 0.5166], ["Si", 0.0, 0.6667, 0.5166], ["Si", 0.0, 0.1667, 0.5166], ["C", 0.1667, 0.6667, 0.502], ["C", 0.3333, 0.0, 0.502], ["C", 0.1667, 0.1667, 0.502], ["C", 0.3333, 0.5, 0.502], ["C", 0.5, 0.8333, 0.502], ["C", 0.5, 0.3333, 0.502], ["C", 0.6667, 0.6667, 0.502], ["C", 0.8333, 0.0, 0.502], ["C", 0.6667, 0.1667, 0.502], ["C", 0.8333, 0.5, 0.502], ["C", 0.0, 0.8333, 0.502], ["C", 0.0, 0.3333, 0.502], ["Si", 0.1667, 0.6667, 0.4584], ["Si", 0.3333, 0.0, 0.4584], ["Si", 0.1667, 0.1667, 0.4584], ["Si", 0.3333, 0.5, 0.4584], ["Si", 0.5, 0.8333, 0.4584], ["Si", 0.5, 0.3333, 0.4584], ["Si", 0.6667, 0.6667, 0.4584], ["Si", 0.8333, 0.0, 0.4584], ["Si", 0.6667, 0.1667, 0.4584], ["Si", 0.8333, 0.5, 0.4584], ["Si", 0.0, 0.8333, 0.4584], ["Si", 0.0, 0.3333, 0.4584], ["C", 1.0, 0.5, 0.444], ["C", 0.1667, 0.8333, 0.444], ["C", 0.0, 0.0, 0.444], ["C", 0.1667, 0.3333, 0.444], ["C", 0.3333, 0.6667, 0.444], ["C", 0.3333, 0.1667, 0.444], ["C", 0.5, 0.5, 0.444], ["C", 0.6667, 0.8333, 0.444], ["C", 0.5, 1.0, 0.444], ["C", 0.6667, 0.3333, 0.444], ["C", 0.8333, 0.6667, 0.444], ["C", 0.8333, 0.1667, 0.444], ["Si", 1.0, 0.5, 0.4003], ["Si", 0.1667, 0.8333, 0.4003], ["Si", 0.0, 0.0, 0.4003], ["Si", 0.1667, 0.3333, 0.4003], ["Si", 0.3333, 0.6667, 0.4003], ["Si", 0.3333, 0.1667, 0.4003], ["Si", 0.5, 0.5, 0.4003], ["Si", 0.6667, 0.8333, 0.4003], ["Si", 0.5, 1.0, 0.4003], ["Si", 0.6667, 0.3333, 0.4003], ["Si", 0.8333, 0.6667, 0.4003], ["Si", 0.8333, 0.1667, 0.4003], ["C", 0.1667, 0.6667, 0.3857], ["C", 0.3333, 0.0, 0.3857], ["C", 0.1667, 0.1667, 0.3857], ["C", 0.3333, 0.5, 0.3857], ["C", 0.5, 0.8333, 0.3857], ["C", 0.5, 0.3333, 0.3857], ["C", 0.6667, 0.6667, 0.3857], ["C", 0.8333, 0.0, 0.3857], ["C", 0.6667, 0.1667, 0.3857], ["C", 0.8333, 0.5, 0.3857], ["C", 0.0, 0.8333, 0.3857], ["C", 0.0, 0.3333, 0.3857], ["H", 0.1667, 0.6667, 0.361], ["H", 0.3333, 0.0, 0.361], ["H", 0.1667, 0.1667, 0.361], ["H", 0.3333, 0.5, 0.361], ["H", 0.5, 0.8333, 0.361], ["H", 0.5, 0.3333, 0.361], ["H", 0.6667, 0.6667, 0.361], ["H", 0.8333, 0.0, 0.361], ["H", 0.6667, 0.1667, 0.361], ["H", 0.8333, 0.5, 0.361], ["H", 0.0, 0.8333, 0.361], ["H", 0.0, 0.3333, 0.361], ["Si", 0.0058, 0.5033, 0.002], ["Si", 0.17, 0.8377, 0.9998], ["Si", 0.0012, 0.0009, 0.0012], ["Si", 0.172, 0.3369, 0.9991], ["Si", 0.3324, 0.6663, 0.9982], ["Si", 0.3317, 0.1684, 0.9987], ["Si", 0.5028, 0.502, 0.0005], ["Si", 0.6716, 0.8386, 0.0003], ["Si", 0.5038, 0.0052, 0.0014], ["Si", 0.6758, 0.3376, 0.9995], ["Si", 0.8364, 0.6678, 0.0017], ["Si", 0.8387, 0.1706, 0.9994], ["C", 0.1705, 0.6715, 0.0144], ["C", 0.3352, 0.0043, 0.0144], ["C", 0.1678, 0.1688, 0.0146], ["C", 0.3367, 0.5032, 0.0144], ["C", 0.5011, 0.834, 0.0133], ["C", 0.5037, 0.3333, 0.0129], ["C", 0.6693, 0.6695, 0.0144], ["C", 0.8363, 0.004, 0.0146], ["C", 0.6725, 0.1712, 0.0147], ["C", 0.8373, 0.5027, 0.0154], ["C", 0.0019, 0.8343, 0.0152], ["C", 0.0052, 0.3355, 0.0147], ["Si", 0.1676, 0.6677, 0.0581], ["Si", 0.3333, 0.0011, 0.058], ["Si", 0.1669, 0.1673, 0.058], ["Si", 0.3336, 0.5006, 0.0579], ["Si", 0.4998, 0.8327, 0.0577], ["Si", 0.5004, 0.3326, 0.0575], ["Si", 0.6668, 0.6671, 0.0582], ["Si", 0.8339, 0.0012, 0.0582], ["Si", 0.668, 0.168, 0.0581], ["Si", 0.8337, 0.5002, 0.0587], ["Si", 0.0005, 0.8333, 0.0585], ["Si", 0.0011, 0.3332, 0.0581], ["C", 0.1667, 0.5, 0.0726], ["C", 0.3333, 0.8333, 0.0726], ["C", 0.1667, 1.0, 0.0726], ["C", 0.3333, 0.3333, 0.0726], ["C", 0.5, 0.6667, 0.0726], ["C", 0.5, 0.1667, 0.0726], ["C", 0.6667, 0.5, 0.0726], ["C", 0.8333, 0.8333, 0.0726], ["C", 0.6667, 1.0, 0.0726], ["C", 0.8333, 0.3333, 0.0726], ["C", 0.0, 0.6667, 0.0726], ["C", 0.0, 0.1667, 0.0726], ["Si", 0.1667, 0.5, 0.1163], ["Si", 0.3333, 0.8333, 0.1163], ["Si", 0.1667, 1.0, 0.1163], ["Si", 0.3333, 0.3333, 0.1163], ["Si", 0.5, 0.6667, 0.1163], ["Si", 0.5, 0.1667, 0.1163], ["Si", 0.6667, 0.5, 0.1163], ["Si", 0.8333, 0.8333, 0.1163], ["Si", 0.6667, 1.0, 0.1163], ["Si", 0.8333, 0.3333, 0.1163], ["Si", 0.0, 0.6667, 0.1163], ["Si", 0.0, 0.1667, 0.1163], ["C", 0.1667, 0.6667, 0.1309], ["C", 0.3333, 0.0, 0.1309], ["C", 0.1667, 0.1667, 0.1309], ["C", 0.3333, 0.5, 0.1309], ["C", 0.5, 0.8333, 0.1309], ["C", 0.5, 0.3333, 0.1309], ["C", 0.6667, 0.6667, 0.1309], ["C", 0.8333, 0.0, 0.1309], ["C", 0.6667, 0.1667, 0.1309], ["C", 0.8333, 0.5, 0.1309], ["C", 0.0, 0.8333, 0.1309], ["C", 0.0, 0.3333, 0.1309], ["Si", 0.1667, 0.6667, 0.1745], ["Si", 0.3333, 0.0, 0.1745], ["Si", 0.1667, 0.1667, 0.1745], ["Si", 0.3333, 0.5, 0.1745], ["Si", 0.5, 0.8333, 0.1745], ["Si", 0.5, 0.3333, 0.1745], ["Si", 0.6667, 0.6667, 0.1745], ["Si", 0.8333, 0.0, 0.1745], ["Si", 0.6667, 0.1667, 0.1745], ["Si", 0.8333, 0.5, 0.1745], ["Si", 0.0, 0.8333, 0.1745], ["Si", 0.0, 0.3333, 0.1745], ["C", 1.0, 0.5, 0.1889], ["C", 0.1667, 0.8333, 0.1889], ["C", 0.0, 0.0, 0.1889], ["C", 0.1667, 0.3333, 0.1889], ["C", 0.3333, 0.6667, 0.1889], ["C", 0.3333, 0.1667, 0.1889], ["C", 0.5, 0.5, 0.1889], ["C", 0.6667, 0.8333, 0.1889], ["C", 0.5, 1.0, 0.1889], ["C", 0.6667, 0.3333, 0.1889], ["C", 0.8333, 0.6667, 0.1889], ["C", 0.8333, 0.1667, 0.1889], ["Si", 1.0, 0.5, 0.2326], ["Si", 0.1667, 0.8333, 0.2326], ["Si", 0.0, 0.0, 0.2326], ["Si", 0.1667, 0.3333, 0.2326], ["Si", 0.3333, 0.6667, 0.2326], ["Si", 0.3333, 0.1667, 0.2326], ["Si", 0.5, 0.5, 0.2326], ["Si", 0.6667, 0.8333, 0.2326], ["Si", 0.5, 1.0, 0.2326], ["Si", 0.6667, 0.3333, 0.2326], ["Si", 0.8333, 0.6667, 0.2326], ["Si", 0.8333, 0.1667, 0.2326], ["C", 0.1667, 0.6667, 0.2472], ["C", 0.3333, 0.0, 0.2472], ["C", 0.1667, 0.1667, 0.2472], ["C", 0.3333, 0.5, 0.2472], ["C", 0.5, 0.8333, 0.2472], ["C", 0.5, 0.3333, 0.2472], ["C", 0.6667, 0.6667, 0.2472], ["C", 0.8333, 0.0, 0.2472], ["C", 0.6667, 0.1667, 0.2472], ["C", 0.8333, 0.5, 0.2472], ["C", 0.0, 0.8333, 0.2472], ["C", 0.0, 0.3333, 0.2472], ["H", 0.1667, 0.6667, 0.2719], ["H", 0.3333, 0.0, 0.2719], ["H", 0.1667, 0.1667, 0.2719], ["H", 0.3333, 0.5, 0.2719], ["H", 0.5, 0.8333, 0.2719], ["H", 0.5, 0.3333, 0.2719], ["H", 0.6667, 0.6667, 0.2719], ["H", 0.8333, 0.0, 0.2719], ["H", 0.6667, 0.1667, 0.2719], ["H", 0.8333, 0.5, 0.2719], ["H", 0.0, 0.8333, 0.2719], ["H", 0.0, 0.3333, 0.2719], ["O", 0.324, 0.8582, 0.7824], ["O", 0.9244, 0.504, 0.862], ["O", 0.1688, 0.4485, 0.8459], ["O", 0.6216, 0.2521, 0.7737], ["O", 0.7894, 0.4625, 0.7212], ["O", 0.5035, 0.7008, 0.7183], ["O", 0.8263, 0.8294, 0.7183], ["O", 0.8438, 0.1882, 0.9615], ["O", 0.7906, 0.5286, 0.9094], ["Zr", 0.1585, 0.534, 0.9273], ["Be", 0.1551, 0.0042, 0.9493], ["O", 0.9546, 0.9642, 0.6719], ["Zr", 0.7015, 0.6323, 0.8504], ["O", 0.6227, 0.6832, 0.9135], ["O", 0.5844, 0.3906, 0.8601], ["Be", 0.227, 0.0394, 0.8011], ["O", 0.3023, 0.1667, 0.9605], ["Be", 0.0445, 0.5085, 0.8389], ["Be", 0.7891, 0.1324, 0.7062], ["O", 0.5136, 0.0199, 0.9644], ["O", 0.3528, 0.6359, 0.6702], ["O", 0.3471, 0.9091, 0.725], ["Be", 0.8135, 0.8012, 0.6831], ["Zr", 0.9157, 0.0117, 0.8062], ["Be", 0.2218, 0.8773, 0.7534], ["O", 0.5114, 0.6182, 0.8602], ["O", 0.7868, 0.155, 0.6706], ["O", 0.1179, 0.7042, 0.7472], ["O", 0.0007, 0.4914, 0.9642], ["Be", 0.9613, 0.0101, 0.7111], ["O", 0.2733, 0.5949, 0.7831], ["Be", 0.7369, 0.3044, 0.7406], ["O", 0.7137, 0.2283, 0.8421], ["Zr", 0.5387, 0.0145, 0.9206], ["Be", 0.5149, 0.6757, 0.683], ["O", 0.0943, 0.0103, 0.823], ["O", 0.1911, 0.3457, 0.9613], ["O", 0.3324, 0.2812, 0.7626], ["Be", 0.5181, 0.5356, 0.9291], ["O", 0.9335, 0.145, 0.8561], ["O", 0.7569, 0.0899, 0.8039], ["O", 0.0948, 0.6724, 0.9074], ["Be", 0.9486, 0.2139, 0.7503], ["O", 0.4892, 0.9381, 0.8335], ["O", 0.9131, 0.7462, 0.8719], ["Zr", 0.6969, 0.0141, 0.8529], ["O", 0.3957, 0.4047, 0.9137], ["O", 0.5181, 0.5195, 0.6673], ["O", 0.9154, 0.3643, 0.9156], ["Be", 0.4367, 0.374, 0.683], ["O", 0.548, 0.8707, 0.8863], ["Be", 0.8644, 0.3398, 0.9506], ["O", 0.1438, 0.3619, 0.9025], ["O", 0.2381, 0.1916, 0.8731], ["Zr", 0.6715, 0.7506, 0.7497], ["O", 0.0026, 0.9849, 0.9634], ["Zr", 0.8204, 0.8199, 0.9339], ["Zr", 0.5166, 0.3649, 0.7922], ["Be", 0.211, 0.1292, 0.7484], ["O", 0.3293, 0.6281, 0.8938], ["O", 0.3477, 0.3741, 0.8218], ["O", 0.8292, 0.6587, 0.9628], ["O", 0.6803, 0.5549, 0.81], ["Zr", 0.4073, 0.178, 0.8597], ["O", 0.1324, 0.1124, 0.7178], ["Be", 0.8266, 0.2627, 0.8155], ["O", 0.8887, 0.0999, 0.7247], ["O", 0.9642, 0.5042, 0.6737], ["O", 0.9139, 0.3398, 0.7479], ["O", 0.5608, 0.8645, 0.7659], ["Be", 0.3419, 0.9338, 0.6901], ["O", 0.3396, 0.2151, 0.6707], ["Be", 0.3254, 0.3312, 0.9464], ["O", 0.1938, 0.9981, 0.7668], ["Zr", 0.3212, 0.802, 0.867], ["O", 0.9763, 0.3945, 0.8107], ["O", 0.7171, 0.3606, 0.9612], ["O", 0.3096, 0.6531, 0.9607], ["Zr", 0.9503, 0.1922, 0.9014], ["O", 0.6953, 0.8516, 0.9626], ["Be", 0.2475, 0.7112, 0.8006], ["O", 0.6641, 0.8039, 0.669], ["Be", 0.9451, 0.6221, 0.8882], ["O", 0.674, 0.1691, 0.7183], ["Be", 0.7791, 0.513, 0.9443], ["O", 0.2031, 0.5332, 0.7193], ["O", 0.4918, 0.0282, 0.6707], ["Be", 0.5104, 0.706, 0.8908], ["O", 0.522, 0.1701, 0.8973], ["Zr", 0.7455, 0.3423, 0.8827], ["O", 0.6633, 0.3335, 0.6694], ["O", 0.172, 0.8598, 0.9625], ["Be", 0.408, 0.4126, 0.7413], ["Be", 0.6365, 0.1752, 0.6841], ["O", 0.3463, 0.3906, 0.7089], ["O", 0.2009, 0.8523, 0.6718], ["Be", 0.2616, 0.4803, 0.6924], ["Zr", 0.3171, 0.426, 0.8702], ["O", 0.1793, 0.6823, 0.833], ["Zr", 0.352, 0.7319, 0.7419], ["O", 0.3367, 0.8819, 0.9123], ["O", 0.8154, 0.6513, 0.6703], ["O", 0.3967, 0.1384, 0.8122], ["Zr", 0.5374, 0.0271, 0.7885], ["O", 0.2546, 0.9533, 0.8625], ["O", 0.496, 0.4863, 0.9631], ["O", 0.8318, 0.8508, 0.7799], ["O", 0.7671, 0.8689, 0.8412], ["O", 0.1161, 0.9362, 0.9157], ["Be", 0.1766, 0.8295, 0.9249], ["Be", 0.79, 0.4889, 0.6855], ["Zr", 0.0648, 0.9628, 0.8717], ["O", 0.0358, 0.2009, 0.7792], ["O", 0.7346, 0.1292, 0.8951], ["O", 0.55, 0.5242, 0.757], ["Zr", 0.0071, 0.5258, 0.7234], ["Be", 0.2139, 0.233, 0.6939], ["O", 0.1632, 0.3319, 0.6716], ["Zr", 0.1752, 0.3946, 0.8019], ["O", 0.9069, 0.9826, 0.9039]]}, "structure_after_r2scan": {"lattice_angstrom": [[9.228, 5.328, 0.0], [-9.228, 5.328, 0.0], [0.0, 0.0, 43.302]], "sites_fractional": [["Si", 0.9927, 0.4995, 0.6356], ["Si", 0.1702, 0.8353, 0.635], ["Si", 0.9899, 0.9913, 0.6346], ["Si", 0.1608, 0.3295, 0.6332], ["Si", 0.332, 0.6588, 0.6332], ["Si", 0.3307, 0.1719, 0.6329], ["Si", 0.5029, 0.5035, 0.6293], ["Si", 0.6647, 0.8301, 0.6317], ["Si", 0.4947, 0.0024, 0.6326], ["Si", 0.6629, 0.3316, 0.6309], ["Si", 0.8293, 0.6617, 0.6321], ["Si", 0.8239, 0.1623, 0.6335], ["C", 0.1646, 0.6636, 0.6207], ["C", 0.3303, 0.0035, 0.6185], ["C", 0.1585, 0.1614, 0.6197], ["C", 0.3294, 0.4943, 0.6172], ["C", 0.4961, 0.8325, 0.6197], ["C", 0.4981, 0.3334, 0.6173], ["C", 0.6678, 0.6679, 0.616], ["C", 0.8296, 0.9992, 0.6187], ["C", 0.6619, 0.1648, 0.6174], ["C", 0.8304, 0.4976, 0.6178], ["C", 0.9993, 0.8301, 0.6197], ["C", 0.9944, 0.3323, 0.6205], ["Si", 0.1659, 0.6656, 0.5759], ["Si", 0.3326, 0.0009, 0.5749], ["Si", 0.1646, 0.165, 0.5753], ["Si", 0.332, 0.4986, 0.5743], ["Si", 0.4992, 0.8333, 0.5752], ["Si", 0.4996, 0.3329, 0.5741], ["Si", 0.6674, 0.6671, 0.5736], ["Si", 0.8328, 1.0, 0.575], ["Si", 0.6657, 0.1661, 0.5744], ["Si", 0.8333, 0.4998, 0.5746], ["Si", 0.0003, 0.8329, 0.5755], ["Si", 0.9989, 0.3334, 0.5757], ["C", 0.1667, 0.5, 0.5603], ["C", 0.3333, 0.8333, 0.5603], ["C", 0.1667, 1.0, 0.5603], ["C", 0.3333, 0.3333, 0.5603], ["C", 0.5, 0.6667, 0.5603], ["C", 0.5, 0.1667, 0.5603], ["C", 0.6667, 0.5, 0.5603], ["C", 0.8333, 0.8333, 0.5603], ["C", 0.6667, 1.0, 0.5603], ["C", 0.8333, 0.3333, 0.5603], ["C", 0.0, 0.6667, 0.5603], ["C", 0.0, 0.1667, 0.5603], ["Si", 0.1667, 0.5, 0.5166], ["Si", 0.3333, 0.8333, 0.5166], ["Si", 0.1667, 1.0, 0.5166], ["Si", 0.3333, 0.3333, 0.5166], ["Si", 0.5, 0.6667, 0.5166], ["Si", 0.5, 0.1667, 0.5166], ["Si", 0.6667, 0.5, 0.5166], ["Si", 0.8333, 0.8333, 0.5166], ["Si", 0.6667, 1.0, 0.5166], ["Si", 0.8333, 0.3333, 0.5166], ["Si", 0.0, 0.6667, 0.5166], ["Si", 0.0, 0.1667, 0.5166], ["C", 0.1667, 0.6667, 0.502], ["C", 0.3333, 0.0, 0.502], ["C", 0.1667, 0.1667, 0.502], ["C", 0.3333, 0.5, 0.502], ["C", 0.5, 0.8333, 0.502], ["C", 0.5, 0.3333, 0.502], ["C", 0.6667, 0.6667, 0.502], ["C", 0.8333, 0.0, 0.502], ["C", 0.6667, 0.1667, 0.502], ["C", 0.8333, 0.5, 0.502], ["C", 0.0, 0.8333, 0.502], ["C", 0.0, 0.3333, 0.502], ["Si", 0.1667, 0.6667, 0.4584], ["Si", 0.3333, 0.0, 0.4584], ["Si", 0.1667, 0.1667, 0.4584], ["Si", 0.3333, 0.5, 0.4584], ["Si", 0.5, 0.8333, 0.4584], ["Si", 0.5, 0.3333, 0.4584], ["Si", 0.6667, 0.6667, 0.4584], ["Si", 0.8333, 0.0, 0.4584], ["Si", 0.6667, 0.1667, 0.4584], ["Si", 0.8333, 0.5, 0.4584], ["Si", 0.0, 0.8333, 0.4584], ["Si", 0.0, 0.3333, 0.4584], ["C", 1.0, 0.5, 0.444], ["C", 0.1667, 0.8333, 0.444], ["C", 0.0, 0.0, 0.444], ["C", 0.1667, 0.3333, 0.444], ["C", 0.3333, 0.6667, 0.444], ["C", 0.3333, 0.1667, 0.444], ["C", 0.5, 0.5, 0.444], ["C", 0.6667, 0.8333, 0.444], ["C", 0.5, 1.0, 0.444], ["C", 0.6667, 0.3333, 0.444], ["C", 0.8333, 0.6667, 0.444], ["C", 0.8333, 0.1667, 0.444], ["Si", 1.0, 0.5, 0.4003], ["Si", 0.1667, 0.8333, 0.4003], ["Si", 0.0, 0.0, 0.4003], ["Si", 0.1667, 0.3333, 0.4003], ["Si", 0.3333, 0.6667, 0.4003], ["Si", 0.3333, 0.1667, 0.4003], ["Si", 0.5, 0.5, 0.4003], ["Si", 0.6667, 0.8333, 0.4003], ["Si", 0.5, 1.0, 0.4003], ["Si", 0.6667, 0.3333, 0.4003], ["Si", 0.8333, 0.6667, 0.4003], ["Si", 0.8333, 0.1667, 0.4003], ["C", 0.1667, 0.6667, 0.3857], ["C", 0.3333, 0.0, 0.3857], ["C", 0.1667, 0.1667, 0.3857], ["C", 0.3333, 0.5, 0.3857], ["C", 0.5, 0.8333, 0.3857], ["C", 0.5, 0.3333, 0.3857], ["C", 0.6667, 0.6667, 0.3857], ["C", 0.8333, 0.0, 0.3857], ["C", 0.6667, 0.1667, 0.3857], ["C", 0.8333, 0.5, 0.3857], ["C", 0.0, 0.8333, 0.3857], ["C", 0.0, 0.3333, 0.3857], ["H", 0.1667, 0.6667, 0.361], ["H", 0.3333, 0.0, 0.361], ["H", 0.1667, 0.1667, 0.361], ["H", 0.3333, 0.5, 0.361], ["H", 0.5, 0.8333, 0.361], ["H", 0.5, 0.3333, 0.361], ["H", 0.6667, 0.6667, 0.361], ["H", 0.8333, 0.0, 0.361], ["H", 0.6667, 0.1667, 0.361], ["H", 0.8333, 0.5, 0.361], ["H", 0.0, 0.8333, 0.361], ["H", 0.0, 0.3333, 0.361], ["Si", 0.0053, 0.5012, 0.0015], ["Si", 0.1706, 0.8354, 1.0], ["Si", 0.0018, 0.9993, 0.0011], ["Si", 0.1723, 0.3358, 0.9991], ["Si", 0.3325, 0.6645, 0.9984], ["Si", 0.3316, 0.1664, 0.9988], ["Si", 0.5023, 0.5001, 0.0004], ["Si", 0.6712, 0.8376, 0.9999], ["Si", 0.5035, 0.0041, 0.0013], ["Si", 0.6758, 0.3358, 0.9991], ["Si", 0.8366, 0.6664, 0.0015], ["Si", 0.8373, 0.1682, 0.9997], ["C", 0.17, 0.6691, 0.0143], ["C", 0.3353, 0.0026, 0.0144], ["C", 0.1677, 0.1676, 0.0145], ["C", 0.337, 0.5018, 0.0146], ["C", 0.5012, 0.8332, 0.0131], ["C", 0.5038, 0.332, 0.0129], ["C", 0.6693, 0.6684, 0.014], ["C", 0.8364, 0.002, 0.0145], ["C", 0.6715, 0.1695, 0.0148], ["C", 0.8374, 0.5016, 0.0151], ["C", 0.0022, 0.8328, 0.015], ["C", 0.0049, 0.3341, 0.0146], ["Si", 0.1673, 0.6672, 0.058], ["Si", 0.3334, 0.0008, 0.058], ["Si", 0.1667, 0.167, 0.058], ["Si", 0.3336, 0.5004, 0.0579], ["Si", 0.4998, 0.8325, 0.0576], ["Si", 0.5005, 0.3321, 0.0575], ["Si", 0.6667, 0.667, 0.058], ["Si", 0.834, 0.0008, 0.0581], ["Si", 0.6677, 0.1677, 0.0581], ["Si", 0.8338, 0.5001, 0.0585], ["Si", 0.0004, 0.8329, 0.0584], ["Si", 0.0011, 0.333, 0.058], ["C", 0.1667, 0.5, 0.0726], ["C", 0.3333, 0.8333, 0.0726], ["C", 0.1667, 1.0, 0.0726], ["C", 0.3333, 0.3333, 0.0726], ["C", 0.5, 0.6667, 0.0726], ["C", 0.5, 0.1667, 0.0726], ["C", 0.6667, 0.5, 0.0726], ["C", 0.8333, 0.8333, 0.0726], ["C", 0.6667, 1.0, 0.0726], ["C", 0.8333, 0.3333, 0.0726], ["C", 0.0, 0.6667, 0.0726], ["C", 0.0, 0.1667, 0.0726], ["Si", 0.1667, 0.5, 0.1163], ["Si", 0.3333, 0.8333, 0.1163], ["Si", 0.1667, 1.0, 0.1163], ["Si", 0.3333, 0.3333, 0.1163], ["Si", 0.5, 0.6667, 0.1163], ["Si", 0.5, 0.1667, 0.1163], ["Si", 0.6667, 0.5, 0.1163], ["Si", 0.8333, 0.8333, 0.1163], ["Si", 0.6667, 1.0, 0.1163], ["Si", 0.8333, 0.3333, 0.1163], ["Si", 0.0, 0.6667, 0.1163], ["Si", 0.0, 0.1667, 0.1163], ["C", 0.1667, 0.6667, 0.1309], ["C", 0.3333, 0.0, 0.1309], ["C", 0.1667, 0.1667, 0.1309], ["C", 0.3333, 0.5, 0.1309], ["C", 0.5, 0.8333, 0.1309], ["C", 0.5, 0.3333, 0.1309], ["C", 0.6667, 0.6667, 0.1309], ["C", 0.8333, 0.0, 0.1309], ["C", 0.6667, 0.1667, 0.1309], ["C", 0.8333, 0.5, 0.1309], ["C", 0.0, 0.8333, 0.1309], ["C", 0.0, 0.3333, 0.1309], ["Si", 0.1667, 0.6667, 0.1745], ["Si", 0.3333, 0.0, 0.1745], ["Si", 0.1667, 0.1667, 0.1745], ["Si", 0.3333, 0.5, 0.1745], ["Si", 0.5, 0.8333, 0.1745], ["Si", 0.5, 0.3333, 0.1745], ["Si", 0.6667, 0.6667, 0.1745], ["Si", 0.8333, 0.0, 0.1745], ["Si", 0.6667, 0.1667, 0.1745], ["Si", 0.8333, 0.5, 0.1745], ["Si", 0.0, 0.8333, 0.1745], ["Si", 0.0, 0.3333, 0.1745], ["C", 1.0, 0.5, 0.1889], ["C", 0.1667, 0.8333, 0.1889], ["C", 0.0, 0.0, 0.1889], ["C", 0.1667, 0.3333, 0.1889], ["C", 0.3333, 0.6667, 0.1889], ["C", 0.3333, 0.1667, 0.1889], ["C", 0.5, 0.5, 0.1889], ["C", 0.6667, 0.8333, 0.1889], ["C", 0.5, 1.0, 0.1889], ["C", 0.6667, 0.3333, 0.1889], ["C", 0.8333, 0.6667, 0.1889], ["C", 0.8333, 0.1667, 0.1889], ["Si", 1.0, 0.5, 0.2326], ["Si", 0.1667, 0.8333, 0.2326], ["Si", 0.0, 0.0, 0.2326], ["Si", 0.1667, 0.3333, 0.2326], ["Si", 0.3333, 0.6667, 0.2326], ["Si", 0.3333, 0.1667, 0.2326], ["Si", 0.5, 0.5, 0.2326], ["Si", 0.6667, 0.8333, 0.2326], ["Si", 0.5, 1.0, 0.2326], ["Si", 0.6667, 0.3333, 0.2326], ["Si", 0.8333, 0.6667, 0.2326], ["Si", 0.8333, 0.1667, 0.2326], ["C", 0.1667, 0.6667, 0.2472], ["C", 0.3333, 0.0, 0.2472], ["C", 0.1667, 0.1667, 0.2472], ["C", 0.3333, 0.5, 0.2472], ["C", 0.5, 0.8333, 0.2472], ["C", 0.5, 0.3333, 0.2472], ["C", 0.6667, 0.6667, 0.2472], ["C", 0.8333, 0.0, 0.2472], ["C", 0.6667, 0.1667, 0.2472], ["C", 0.8333, 0.5, 0.2472], ["C", 0.0, 0.8333, 0.2472], ["C", 0.0, 0.3333, 0.2472], ["H", 0.1667, 0.6667, 0.2719], ["H", 0.3333, 0.0, 0.2719], ["H", 0.1667, 0.1667, 0.2719], ["H", 0.3333, 0.5, 0.2719], ["H", 0.5, 0.8333, 0.2719], ["H", 0.5, 0.3333, 0.2719], ["H", 0.6667, 0.6667, 0.2719], ["H", 0.8333, 0.0, 0.2719], ["H", 0.6667, 0.1667, 0.2719], ["H", 0.8333, 0.5, 0.2719], ["H", 0.0, 0.8333, 0.2719], ["H", 0.0, 0.3333, 0.2719], ["O", 0.3241, 0.8505, 0.7826], ["O", 0.9314, 0.4917, 0.8621], ["O", 0.1715, 0.435, 0.8461], ["O", 0.624, 0.2458, 0.7732], ["O", 0.79, 0.4579, 0.7211], ["O", 0.5035, 0.6938, 0.7184], ["O", 0.8279, 0.8235, 0.7182], ["O", 0.8393, 0.1812, 0.9621], ["O", 0.8027, 0.5221, 0.9093], ["Zr", 0.1631, 0.5214, 0.9281], ["Be", 0.1582, 0.9977, 0.9493], ["O", 0.9543, 0.9609, 0.6717], ["Zr", 0.7083, 0.63, 0.8495], ["O", 0.6289, 0.675, 0.9135], ["O", 0.5895, 0.3809, 0.8601], ["Be", 0.2314, 0.033, 0.8008], ["O", 0.302, 0.1629, 0.9605], ["Be", 0.0507, 0.4973, 0.839], ["Be", 0.7882, 0.1272, 0.7059], ["O", 0.512, 0.0192, 0.9642], ["O", 0.3531, 0.6341, 0.6703], ["O", 0.3484, 0.9023, 0.7249], ["Be", 0.8135, 0.797, 0.6829], ["Zr", 0.9221, 0.0091, 0.8062], ["Be", 0.2229, 0.8707, 0.7535], ["O", 0.516, 0.6088, 0.8603], ["O", 0.7871, 0.1527, 0.6704], ["O", 0.1176, 0.6991, 0.7472], ["O", 0.0003, 0.4875, 0.9635], ["Be", 0.9626, 0.0066, 0.7103], ["O", 0.276, 0.5885, 0.7829], ["Be", 0.7387, 0.299, 0.7405], ["O", 0.7179, 0.2189, 0.842], ["Zr", 0.5484, 0.0063, 0.9214], ["Be", 0.5149, 0.6726, 0.6828], ["O", 0.0982, 0.0009, 0.8225], ["O", 0.1931, 0.3457, 0.9612], ["O", 0.3354, 0.2751, 0.762], ["Be", 0.5239, 0.5272, 0.929], ["O", 0.9361, 0.1332, 0.8527], ["O", 0.7583, 0.0822, 0.8029], ["O", 0.1063, 0.6673, 0.9062], ["Be", 0.9495, 0.2077, 0.75], ["O", 0.4912, 0.9285, 0.833], ["O", 0.9213, 0.7354, 0.8703], ["Zr", 0.6951, 0.0012, 0.8521], ["O", 0.4026, 0.3949, 0.9135], ["O", 0.5173, 0.517, 0.6673], ["O", 0.9219, 0.3523, 0.9154], ["Be", 0.4374, 0.3716, 0.683], ["O", 0.5511, 0.8592, 0.886], ["Be", 0.8668, 0.3317, 0.9502], ["O", 0.1518, 0.3509, 0.9028], ["O", 0.2447, 0.1824, 0.872], ["Zr", 0.6729, 0.745, 0.7494], ["O", 0.0036, 0.981, 0.963], ["Zr", 0.8232, 0.8204, 0.9344], ["Zr", 0.5199, 0.3586, 0.7917], ["Be", 0.2121, 0.124, 0.748], ["O", 0.3348, 0.6172, 0.8945], ["O", 0.3537, 0.3696, 0.821], ["O", 0.8309, 0.6574, 0.9623], ["O", 0.683, 0.548, 0.8095], ["Zr", 0.4156, 0.1683, 0.8598], ["O", 0.1331, 0.109, 0.7175], ["Be", 0.8302, 0.2534, 0.8153], ["O", 0.8873, 0.0933, 0.7243], ["O", 0.9644, 0.502, 0.6735], ["O", 0.9149, 0.3333, 0.7474], ["O", 0.5612, 0.8593, 0.7653], ["Be", 0.3428, 0.9305, 0.69], ["O", 0.34, 0.2135, 0.6706], ["Be", 0.328, 0.3266, 0.9465], ["O", 0.1968, 0.9935, 0.7664], ["Zr", 0.3241, 0.7896, 0.8684], ["O", 0.9809, 0.3848, 0.8106], ["O", 0.7195, 0.3583, 0.9609], ["O", 0.3105, 0.6487, 0.9609], ["Zr", 0.9587, 0.1848, 0.8976], ["O", 0.6935, 0.851, 0.9619], ["Be", 0.2522, 0.7045, 0.8011], ["O", 0.6642, 0.8015, 0.6692], ["Be", 0.9535, 0.6129, 0.8877], ["O", 0.6736, 0.1641, 0.7181], ["Be", 0.7902, 0.5116, 0.9442], ["O", 0.2022, 0.5288, 0.719], ["O", 0.4922, 0.026, 0.6707], ["Be", 0.5148, 0.6954, 0.8908], ["O", 0.5308, 0.1588, 0.897], ["Zr", 0.7505, 0.3343, 0.8826], ["O", 0.6644, 0.3308, 0.6694], ["O", 0.174, 0.8551, 0.9625], ["Be", 0.4102, 0.4075, 0.7411], ["Be", 0.6381, 0.1726, 0.6838], ["O", 0.3469, 0.3873, 0.709], ["O", 0.2015, 0.8506, 0.6717], ["Be", 0.2614, 0.4773, 0.6921], ["Zr", 0.3237, 0.416, 0.87], ["O", 0.1859, 0.6714, 0.8336], ["Zr", 0.3513, 0.7249, 0.7419], ["O", 0.3455, 0.8763, 0.9129], ["O", 0.8152, 0.6483, 0.6703], ["O", 0.3996, 0.1312, 0.812], ["Zr", 0.5396, 0.0201, 0.7879], ["O", 0.2608, 0.9431, 0.8623], ["O", 0.4942, 0.4821, 0.9631], ["O", 0.8294, 0.8477, 0.7801], ["O", 0.7677, 0.8572, 0.8406], ["O", 0.1236, 0.9303, 0.9156], ["Be", 0.1845, 0.8237, 0.9252], ["Be", 0.7911, 0.4853, 0.6852], ["Zr", 0.0735, 0.9504, 0.8712], ["O", 0.0402, 0.1948, 0.7783], ["O", 0.7414, 0.1169, 0.8943], ["O", 0.5522, 0.5185, 0.7568], ["Zr", 0.0063, 0.5217, 0.7234], ["Be", 0.2151, 0.2302, 0.6937], ["O", 0.1636, 0.3295, 0.6716], ["Zr", 0.1802, 0.3873, 0.8016], ["O", 0.9146, 0.976, 0.9025]]}, "definitions": "The barrier for holes is the channel's valence edge less the insulator's, and that for electrons is the insulator's conduction edge less the channel's. By our own rule, the glass's valence edge passes over one filled level for every 20 anions, which in oxides usually puts it 0.2 to 0.7 eV under the highest, and with nitrogen can put it further. Its conduction edge passes over up to as many empty levels that are spread over fewer than ten atoms.", "run_times": ["r²SCAN and HSE06 on the channel's crystal (8 atoms): 8 s on 16 vCPUs (Intel Xeon).", "melt, quench and vibrations of the glass with PET-MAD, 6 runs (120 atoms): 2,564 to 3,360 s each on 4 vCPUs (AMD EPYC).", "r²SCAN relaxation of the glass in the DFT code, 6 runs (120 atoms): 174 to 343 s each on 16 vCPUs (AMD EPYC, Intel Xeon).", "levels of the glass in the DFT code, once with HSE06 and twice with dielectric-dependent PBE0, 6 runs (120 atoms): 174 to 747 s each on 16 vCPUs (AMD EPYC, Intel Xeon).", "melt and quench of the insulator on the channel with PET-MAD, 10 runs (288 atoms): 1,456 to 3,113 s each on 16 vCPUs (AMD EPYC).", "r²SCAN relaxation of the stack in the DFT code, 10 runs (384 atoms): 166 to 256 s each on 16 vCPUs (AMD EPYC, Intel Xeon)."]}